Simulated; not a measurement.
{"series": "The structure and bands of amorphous In–Ga–Zn oxides in which Zn is 1/6 of the cations", "what_changes": "how much of the rest is Ga, in place of In, and the rate of cooling where the members' names differ in it", "about": "These values are gathered from the members' own records, and the series may have further members that aren't given here. A pair of members is compared in the methods that have both. The methods disagree on it if two put it in opposite orders, each by more than any stated margin, and it's otherwise too close to tell if one is within that margin. Signs are counted likewise. A percentage is null where the mean size is within the margin. Agreement between methods doesn't show that they're right.", "quantities": [{"quantity": "gap, in eV", "methods_and_checks": ["Plane-wave PAW calculations in the DFT code, on periodic amorphous cells of about 72 metal atoms, which a learned potential quenched and r²SCAN relaxed. The other methods are single points there, and the nuclei are at rest. DD-PBE0 has 1/ε∞ of exact exchange, and HISS is a double range-separated hybrid. DD-RSH-CAM has Thomas and Fermi's range here, counting the d shells, which isn't fitted to ε(q) as the published method's is. Each value is from six to eight cells, which the methods share, so they can agree on a difference that is only the cells' scatter. Cells that began to crystallise were dropped, and r²SCAN aged the rest by keeping the lower forms that passing defects set off. Real films are sputtered or grown, and not quenched. The gap is from the highest filled level to the lowest empty one. The former is a localised tail state, so it isn't a Tauc gap. Before any ageing, eight cells of InGaZnO₄ that were three times as large had mean gaps at Γ 11 ± 4% narrower in r²SCAN and 7 ± 2% in HSE06 than eight of this size (with standard errors). So the gap isn't converged in size, probably since a larger cell holds a deeper tail state. Against measured films, r²SCAN's densities of InGaZnO₄, In₂O₃ and Ga₂O₃ were 2.3% off and the peaks of six bond lengths 0.9% (root mean squares), within our bars of 5 and 2%. Ten measured gaps, of eight compositions from In:Ga:Zn 1:0:1 to Ga₂O₃, were compared with the nearest of ours. On average HSE06's were 21% too narrow, which misses our bar of 15%, r²SCAN's 56%, TASK's 25% and those of G₀W₀ on r²SCAN 6%, while HISS's were 8% too wide, DD-PBE0's 9% and DD-RSH-CAM's 34%. A measured gap is an extrapolated onset, which leaves out the tail states that set these. HSE06's changes with composition were off by 18% of the measured changes (0.14 eV), within our bar of 50%. With no bar set, for InGaZnO₄ and Ga₂O₃ the root of DD-PBE0's ε∞ was 3 to 5% under the refractive index at 620 to 980 nm, and that ε∞ with the ions' part was 1 and 10% over the static permittivity. The masses and edges weren't checked."], "members": [{"member": "In:Ga:Zn = 5:0:1, cooled at 30 K/ps", "note": "r²SCAN's standard error over 7 cells is 0.05. The two DD hybrids take 1/ε∞ = 0.244.", "r²SCAN": 0.85, "TASK": 1.71, "HSE06": 1.86, "HISS": 2.76, "DD-PBE0": 2.49, "DD-RSH-CAM": 3.27, "G₀W₀ on r²SCAN": 2.08}, {"member": "In:Ga:Zn = 4:1:1, cooled at 10 K/ps", "note": "r²SCAN's standard error over 7 cells is 0.04. The two DD hybrids take 1/ε∞ = 0.257.", "r²SCAN": 1.17, "TASK": 2.09, "HSE06": 2.21, "HISS": 3.11, "DD-PBE0": 2.96, "DD-RSH-CAM": 3.7, "G₀W₀ on r²SCAN": 2.52}, {"member": "In:Ga:Zn = 3:2:1, cooled at 10 K/ps", "note": "r²SCAN's standard error over 8 cells is 0.04. The two DD hybrids take 1/ε∞ = 0.267.", "r²SCAN": 1.33, "TASK": 2.27, "HSE06": 2.41, "HISS": 3.34, "DD-PBE0": 3.27, "DD-RSH-CAM": 4.04, "G₀W₀ on r²SCAN": 2.8}, {"member": "In:Ga:Zn = 2:3:1, cooled at 10 K/ps", "note": "r²SCAN's standard error over 8 cells is 0.04. The two DD hybrids take 1/ε∞ = 0.282.", "r²SCAN": 1.55, "TASK": 2.56, "HSE06": 2.67, "HISS": 3.62, "DD-PBE0": 3.68, "DD-RSH-CAM": 4.45, "G₀W₀ on r²SCAN": 3.14}, {"member": "In:Ga:Zn = 1:4:1, cooled at 10 K/ps", "note": "r²SCAN's standard error over 8 cells is 0.06. The two DD hybrids take 1/ε∞ = 0.294.", "r²SCAN": 1.81, "TASK": 2.87, "HSE06": 2.97, "HISS": 3.92, "DD-PBE0": 4.12, "DD-RSH-CAM": 4.92, "G₀W₀ on r²SCAN": 3.59}, {"member": "In:Ga:Zn = 0:5:1, cooled at 10 K/ps", "note": "r²SCAN's standard error over 8 cells is 0.03. The two DD hybrids take 1/ε∞ = 0.309.", "r²SCAN": 2.2, "TASK": 3.37, "HSE06": 3.41, "HISS": 4.39, "DD-PBE0": 4.72, "DD-RSH-CAM": 5.53, "G₀W₀ on r²SCAN": 4.17}], "agreement": {"margin": 0.1, "all methods": {"on_each_member's_sign": {"agree": 6, "disagree": 0}, "on_each_pair's_order": {"agree": 15, "disagree": 0}}, "TASK against r²SCAN": {"on_each_member's_sign": {"agree": 6, "disagree": 0}, "on_each_pair's_order": {"agree": 15, "disagree": 0}, "mean_difference": 0.993, "mean_absolute_difference_as_percent_of_the_mean_size": 66.9, "mean_absolute_difference_in_changes_between_members_as_percent_of_their_mean_size": 22.9}, "HSE06 against r²SCAN": {"on_each_member's_sign": {"agree": 6, "disagree": 0}, "on_each_pair's_order": {"agree": 15, "disagree": 0}, "mean_difference": 1.1, "mean_absolute_difference_as_percent_of_the_mean_size": 74.3, "mean_absolute_difference_in_changes_between_members_as_percent_of_their_mean_size": 15.7}, "HISS against r²SCAN": {"on_each_member's_sign": {"agree": 6, "disagree": 0}, "on_each_pair's_order": {"agree": 15, "disagree": 0}, "mean_difference": 2.04, "mean_absolute_difference_as_percent_of_the_mean_size": 137.3, "mean_absolute_difference_in_changes_between_members_as_percent_of_their_mean_size": 22.2}, "DD-PBE0 against r²SCAN": {"on_each_member's_sign": {"agree": 6, "disagree": 0}, "on_each_pair's_order": {"agree": 15, "disagree": 0}, "mean_difference": 2.06, "mean_absolute_difference_as_percent_of_the_mean_size": 138.4, "mean_absolute_difference_in_changes_between_members_as_percent_of_their_mean_size": 69.2}, "DD-RSH-CAM against r²SCAN": {"on_each_member's_sign": {"agree": 6, "disagree": 0}, "on_each_pair's_order": {"agree": 15, "disagree": 0}, "mean_difference": 2.83, "mean_absolute_difference_as_percent_of_the_mean_size": 190.8, "mean_absolute_difference_in_changes_between_members_as_percent_of_their_mean_size": 72.9}, "G₀W₀ on r²SCAN against r²SCAN": {"on_each_member's_sign": {"agree": 6, "disagree": 0}, "on_each_pair's_order": {"agree": 15, "disagree": 0}, "mean_difference": 1.56, "mean_absolute_difference_as_percent_of_the_mean_size": 105.4, "mean_absolute_difference_in_changes_between_members_as_percent_of_their_mean_size": 57.5}}}, {"quantity": "valence edge against a reference at the O atoms, in eV", "methods_and_checks": ["Plane-wave PAW calculations in the DFT code, on periodic amorphous cells of about 72 metal atoms, which a learned potential quenched and r²SCAN relaxed. The other methods are single points there, and the nuclei are at rest. DD-PBE0 has 1/ε∞ of exact exchange, and HISS is a double range-separated hybrid. DD-RSH-CAM has Thomas and Fermi's range here, counting the d shells, which isn't fitted to ε(q) as the published method's is. Each value is from six to eight cells, which the methods share, so they can agree on a difference that is only the cells' scatter. Cells that began to crystallise were dropped, and r²SCAN aged the rest by keeping the lower forms that passing defects set off. Real films are sputtered or grown, and not quenched. An edge's zero is the electrostatic potential within 0.5 Å of the O nuclei, less the free atom's, as a mean. It depends on the PAW datasets, so only changes between films in one method mean anything. Those aren't band offsets, since the zero moves with O's neighbours, as a core level does. Before any ageing, eight cells of InGaZnO₄ that were three times as large had mean gaps at Γ 11 ± 4% narrower in r²SCAN and 7 ± 2% in HSE06 than eight of this size (with standard errors). So the gap isn't converged in size, probably since a larger cell holds a deeper tail state."], "members": [{"member": "In:Ga:Zn = 5:0:1, cooled at 30 K/ps", "note": "r²SCAN's standard error over 7 cells is 0.04. The two DD hybrids take 1/ε∞ = 0.244.", "r²SCAN": -10.25, "TASK": -10.76, "HSE06": -11.03, "HISS": -12.06, "DD-PBE0": -11.4, "DD-RSH-CAM": -12.22}, {"member": "In:Ga:Zn = 4:1:1, cooled at 10 K/ps", "note": "r²SCAN's standard error over 7 cells is 0.04. The two DD hybrids take 1/ε∞ = 0.257.", "r²SCAN": -10.32, "TASK": -10.83, "HSE06": -11.09, "HISS": -12.1, "DD-PBE0": -11.55, "DD-RSH-CAM": -12.32}, {"member": "In:Ga:Zn = 3:2:1, cooled at 10 K/ps", "note": "r²SCAN's standard error over 8 cells is 0.03. The two DD hybrids take 1/ε∞ = 0.267.", "r²SCAN": -10.23, "TASK": -10.74, "HSE06": -11.04, "HISS": -12.06, "DD-PBE0": -11.57, "DD-RSH-CAM": -12.37}, {"member": "In:Ga:Zn = 2:3:1, cooled at 10 K/ps", "note": "r²SCAN's standard error over 8 cells is 0.05. The two DD hybrids take 1/ε∞ = 0.282.", "r²SCAN": -10.18, "TASK": -10.69, "HSE06": -11.0, "HISS": -12.03, "DD-PBE0": -11.64, "DD-RSH-CAM": -12.43}, {"member": "In:Ga:Zn = 1:4:1, cooled at 10 K/ps", "note": "r²SCAN's standard error over 8 cells is 0.06. The two DD hybrids take 1/ε∞ = 0.294.", "r²SCAN": -10.14, "TASK": -10.64, "HSE06": -10.98, "HISS": -11.99, "DD-PBE0": -11.71, "DD-RSH-CAM": -12.51}, {"member": "In:Ga:Zn = 0:5:1, cooled at 10 K/ps", "note": "r²SCAN's standard error over 8 cells is 0.03. The two DD hybrids take 1/ε∞ = 0.309.", "r²SCAN": -10.15, "TASK": -10.64, "HSE06": -10.99, "HISS": -12.01, "DD-PBE0": -11.84, "DD-RSH-CAM": -12.64}], "agreement": {"margin": 0.09, "all methods": {"on_each_member's_sign": {"agree": 6, "disagree": 0}, "on_each_pair's_order": {"agree": 0, "disagree": 7, "too_close_to_tell": 8}}, "TASK against r²SCAN": {"on_each_member's_sign": {"agree": 6, "disagree": 0}, "on_each_pair's_order": {"agree": 5, "disagree": 0, "too_close_to_tell": 10}, "mean_difference": -0.505, "mean_absolute_difference_as_percent_of_the_mean_size": 4.9, "mean_absolute_difference_in_changes_between_members_as_percent_of_their_mean_size": null}, "HSE06 against r²SCAN": {"on_each_member's_sign": {"agree": 6, "disagree": 0}, "on_each_pair's_order": {"agree": 2, "disagree": 0, "too_close_to_tell": 13}, "mean_difference": -0.81, "mean_absolute_difference_as_percent_of_the_mean_size": 7.9, "mean_absolute_difference_in_changes_between_members_as_percent_of_their_mean_size": null}, "HISS against r²SCAN": {"on_each_member's_sign": {"agree": 6, "disagree": 0}, "on_each_pair's_order": {"agree": 1, "disagree": 0, "too_close_to_tell": 14}, "mean_difference": -1.83, "mean_absolute_difference_as_percent_of_the_mean_size": 17.9, "mean_absolute_difference_in_changes_between_members_as_percent_of_their_mean_size": null}, "DD-PBE0 against r²SCAN": {"on_each_member's_sign": {"agree": 6, "disagree": 0}, "on_each_pair's_order": {"agree": 0, "disagree": 4, "too_close_to_tell": 11}, "mean_difference": -1.41, "mean_absolute_difference_as_percent_of_the_mean_size": 13.8, "mean_absolute_difference_in_changes_between_members_as_percent_of_their_mean_size": null}, "DD-RSH-CAM against r²SCAN": {"on_each_member's_sign": {"agree": 6, "disagree": 0}, "on_each_pair's_order": {"agree": 0, "disagree": 5, "too_close_to_tell": 10}, "mean_difference": -2.2, "mean_absolute_difference_as_percent_of_the_mean_size": 21.6, "mean_absolute_difference_in_changes_between_members_as_percent_of_their_mean_size": null}}}, {"quantity": "conduction edge against a reference at the O atoms, in eV", "methods_and_checks": ["Plane-wave PAW calculations in the DFT code, on periodic amorphous cells of about 72 metal atoms, which a learned potential quenched and r²SCAN relaxed. The other methods are single points there, and the nuclei are at rest. DD-PBE0 has 1/ε∞ of exact exchange, and HISS is a double range-separated hybrid. DD-RSH-CAM has Thomas and Fermi's range here, counting the d shells, which isn't fitted to ε(q) as the published method's is. Each value is from six to eight cells, which the methods share, so they can agree on a difference that is only the cells' scatter. Cells that began to crystallise were dropped, and r²SCAN aged the rest by keeping the lower forms that passing defects set off. Real films are sputtered or grown, and not quenched. An edge's zero is the electrostatic potential within 0.5 Å of the O nuclei, less the free atom's, as a mean. It depends on the PAW datasets, so only changes between films in one method mean anything. Those aren't band offsets, since the zero moves with O's neighbours, as a core level does."], "members": [{"member": "In:Ga:Zn = 5:0:1, cooled at 30 K/ps", "note": "r²SCAN's standard error over 7 cells is 0.008. The two DD hybrids take 1/ε∞ = 0.244.", "r²SCAN": -9.41, "TASK": -9.05, "HSE06": -9.17, "HISS": -9.3, "DD-PBE0": -8.91, "DD-RSH-CAM": -8.95}, {"member": "In:Ga:Zn = 4:1:1, cooled at 10 K/ps", "note": "r²SCAN's standard error over 7 cells is 0.008. The two DD hybrids take 1/ε∞ = 0.257.", "r²SCAN": -9.14, "TASK": -8.74, "HSE06": -8.88, "HISS": -9.0, "DD-PBE0": -8.59, "DD-RSH-CAM": -8.62}, {"member": "In:Ga:Zn = 3:2:1, cooled at 10 K/ps", "note": "r²SCAN's standard error over 8 cells is 0.009. The two DD hybrids take 1/ε∞ = 0.267.", "r²SCAN": -8.9, "TASK": -8.46, "HSE06": -8.63, "HISS": -8.72, "DD-PBE0": -8.3, "DD-RSH-CAM": -8.33}, {"member": "In:Ga:Zn = 2:3:1, cooled at 10 K/ps", "note": "r²SCAN's standard error over 8 cells is 0.02. The two DD hybrids take 1/ε∞ = 0.282.", "r²SCAN": -8.62, "TASK": -8.13, "HSE06": -8.33, "HISS": -8.41, "DD-PBE0": -7.96, "DD-RSH-CAM": -7.97}, {"member": "In:Ga:Zn = 1:4:1, cooled at 10 K/ps", "note": "r²SCAN's standard error over 8 cells is 0.009. The two DD hybrids take 1/ε∞ = 0.294.", "r²SCAN": -8.33, "TASK": -7.76, "HSE06": -8.0, "HISS": -8.07, "DD-PBE0": -7.59, "DD-RSH-CAM": -7.6}, {"member": "In:Ga:Zn = 0:5:1, cooled at 10 K/ps", "note": "r²SCAN's standard error over 8 cells is 0.01. The two DD hybrids take 1/ε∞ = 0.309.", "r²SCAN": -7.94, "TASK": -7.28, "HSE06": -7.58, "HISS": -7.62, "DD-PBE0": -7.12, "DD-RSH-CAM": -7.1}], "agreement": {"margin": 0.03, "all methods": {"on_each_member's_sign": {"agree": 6, "disagree": 0}, "on_each_pair's_order": {"agree": 15, "disagree": 0}}, "TASK against r²SCAN": {"on_each_member's_sign": {"agree": 6, "disagree": 0}, "on_each_pair's_order": {"agree": 15, "disagree": 0}, "mean_difference": 0.487, "mean_absolute_difference_as_percent_of_the_mean_size": 5.6, "mean_absolute_difference_in_changes_between_members_as_percent_of_their_mean_size": 20.5}, "HSE06 against r²SCAN": {"on_each_member's_sign": {"agree": 6, "disagree": 0}, "on_each_pair's_order": {"agree": 15, "disagree": 0}, "mean_difference": 0.292, "mean_absolute_difference_as_percent_of_the_mean_size": 3.3, "mean_absolute_difference_in_changes_between_members_as_percent_of_their_mean_size": 8.3}, "HISS against r²SCAN": {"on_each_member's_sign": {"agree": 6, "disagree": 0}, "on_each_pair's_order": {"agree": 15, "disagree": 0}, "mean_difference": 0.203, "mean_absolute_difference_as_percent_of_the_mean_size": 2.3, "mean_absolute_difference_in_changes_between_members_as_percent_of_their_mean_size": 14.3}, "DD-PBE0 against r²SCAN": {"on_each_member's_sign": {"agree": 6, "disagree": 0}, "on_each_pair's_order": {"agree": 15, "disagree": 0}, "mean_difference": 0.645, "mean_absolute_difference_as_percent_of_the_mean_size": 7.4, "mean_absolute_difference_in_changes_between_members_as_percent_of_their_mean_size": 22.2}, "DD-RSH-CAM against r²SCAN": {"on_each_member's_sign": {"agree": 6, "disagree": 0}, "on_each_pair's_order": {"agree": 15, "disagree": 0}, "mean_difference": 0.628, "mean_absolute_difference_as_percent_of_the_mean_size": 7.2, "mean_absolute_difference_in_changes_between_members_as_percent_of_their_mean_size": 25.9}}}, {"quantity": "electron's effective mass, in m₀", "methods_and_checks": ["Plane-wave PAW calculations in the DFT code, on periodic amorphous cells of about 72 metal atoms, which a learned potential quenched and r²SCAN relaxed. The other methods are single points there, and the nuclei are at rest. Each value is from six to eight cells, which the methods share, so they can agree on a difference that is only the cells' scatter. Cells that began to crystallise were dropped, and r²SCAN aged the rest by keeping the lower forms that passing defects set off. Real films are sputtered or grown, and not quenched. The mass is the mean of three at the conduction band's minimum, with no carriers."], "members": [{"member": "In:Ga:Zn = 5:0:1, cooled at 30 K/ps", "note": "r²SCAN's standard error over 7 cells is 0.001.", "r²SCAN": 0.191, "TASK": 0.243, "HSE06": 0.217}, {"member": "In:Ga:Zn = 4:1:1, cooled at 10 K/ps", "note": "r²SCAN's standard error over 7 cells is 0.001.", "r²SCAN": 0.211, "TASK": 0.263, "HSE06": 0.235}, {"member": "In:Ga:Zn = 3:2:1, cooled at 10 K/ps", "note": "r²SCAN's standard error over 8 cells is 0.001.", "r²SCAN": 0.224, "TASK": 0.277, "HSE06": 0.247}, {"member": "In:Ga:Zn = 2:3:1, cooled at 10 K/ps", "note": "r²SCAN's standard error over 8 cells is 0.002.", "r²SCAN": 0.246, "TASK": 0.302, "HSE06": 0.268}, {"member": "In:Ga:Zn = 1:4:1, cooled at 10 K/ps", "note": "r²SCAN's standard error over 8 cells is 0.002.", "r²SCAN": 0.265, "TASK": 0.322, "HSE06": 0.285}, {"member": "In:Ga:Zn = 0:5:1, cooled at 10 K/ps", "note": "r²SCAN's standard error over 8 cells is 0.001.", "r²SCAN": 0.281, "TASK": 0.332, "HSE06": 0.298}], "agreement": {"margin": 0.004, "all methods": {"on_each_member's_sign": {"agree": 6, "disagree": 0}, "on_each_pair's_order": {"agree": 15, "disagree": 0}}, "TASK against r²SCAN": {"on_each_member's_sign": {"agree": 6, "disagree": 0}, "on_each_pair's_order": {"agree": 15, "disagree": 0}, "mean_difference": 0.0535, "mean_absolute_difference_as_percent_of_the_mean_size": 22.6, "mean_absolute_difference_in_changes_between_members_as_percent_of_their_mean_size": 6.8}, "HSE06 against r²SCAN": {"on_each_member's_sign": {"agree": 6, "disagree": 0}, "on_each_pair's_order": {"agree": 15, "disagree": 0}, "mean_difference": 0.022, "mean_absolute_difference_as_percent_of_the_mean_size": 9.3, "mean_absolute_difference_in_changes_between_members_as_percent_of_their_mean_size": 9.1}}}, {"quantity": "optical permittivity ε∞", "methods_and_checks": ["Plane-wave PAW calculations in the DFT code, on periodic amorphous cells of about 72 metal atoms, which a learned potential quenched and r²SCAN relaxed. The other methods are single points there, and the nuclei are at rest. Each value is from six to eight cells, which the methods share, so they can agree on a difference that is only the cells' scatter. Cells that began to crystallise were dropped, and r²SCAN aged the rest by keeping the lower forms that passing defects set off. Real films are sputtered or grown, and not quenched. DD-PBE0's share of exact exchange is here 1.11 over r²SCAN's ε∞ of the cell."], "members": [{"member": "In:Ga:Zn = 5:0:1, cooled at 30 K/ps", "note": "r²SCAN's standard error over 7 cells is 0.01.", "r²SCAN": 4.53, "DD-PBE0": 4.09}, {"member": "In:Ga:Zn = 4:1:1, cooled at 10 K/ps", "note": "r²SCAN's standard error over 7 cells is 0.02.", "r²SCAN": 4.29, "DD-PBE0": 3.89}, {"member": "In:Ga:Zn = 3:2:1, cooled at 10 K/ps", "note": "r²SCAN's standard error over 8 cells is 0.01.", "r²SCAN": 4.14, "DD-PBE0": 3.75}, {"member": "In:Ga:Zn = 2:3:1, cooled at 10 K/ps", "note": "r²SCAN's standard error over 8 cells is 0.02.", "r²SCAN": 3.91, "DD-PBE0": 3.55}, {"member": "In:Ga:Zn = 1:4:1, cooled at 10 K/ps", "note": "r²SCAN's standard error over 8 cells is 0.02.", "r²SCAN": 3.75, "DD-PBE0": 3.4}, {"member": "In:Ga:Zn = 0:5:1, cooled at 10 K/ps", "note": "r²SCAN's standard error over 8 cells is 0.01.", "r²SCAN": 3.56, "DD-PBE0": 3.24}], "agreement": {"margin": 0.05, "DD-PBE0 against r²SCAN": {"on_each_member's_sign": {"agree": 6, "disagree": 0}, "on_each_pair's_order": {"agree": 15, "disagree": 0}, "mean_difference": -0.377, "mean_absolute_difference_as_percent_of_the_mean_size": 9.3, "mean_absolute_difference_in_changes_between_members_as_percent_of_their_mean_size": 11.6}}}, {"quantity": "ions' part of the static permittivity", "methods_and_checks": ["Plane-wave PAW calculations in the DFT code, on periodic amorphous cells of about 72 metal atoms, which a learned potential quenched and r²SCAN relaxed. The other methods are single points there, and the nuclei are at rest. Each value is from six to eight cells, which the methods share, so they can agree on a difference that is only the cells' scatter. Cells that began to crystallise were dropped, and r²SCAN aged the rest by keeping the lower forms that passing defects set off. Real films are sputtered or grown, and not quenched. The ions' part is harmonic and at fixed strain, and one soft mode can raise it greatly, so a film's is its cells' median."], "members": [{"member": "In:Ga:Zn = 5:0:1, cooled at 30 K/ps", "note": "r²SCAN's standard error over 7 cells is 0.5.", "r²SCAN": 11.3}, {"member": "In:Ga:Zn = 4:1:1, cooled at 10 K/ps", "note": "r²SCAN's standard error over 7 cells is 0.4.", "r²SCAN": 10.1}, {"member": "In:Ga:Zn = 3:2:1, cooled at 10 K/ps", "note": "r²SCAN's standard error over 8 cells is 0.4.", "r²SCAN": 10.2}, {"member": "In:Ga:Zn = 2:3:1, cooled at 10 K/ps", "note": "r²SCAN's standard error over 8 cells is 0.6.", "r²SCAN": 9.4}, {"member": "In:Ga:Zn = 1:4:1, cooled at 10 K/ps", "note": "r²SCAN's standard error over 8 cells is 0.3.", "r²SCAN": 8.5}, {"member": "In:Ga:Zn = 0:5:1, cooled at 10 K/ps", "note": "r²SCAN's standard error over 8 cells is 0.2.", "r²SCAN": 7.8}]}, {"quantity": "density, in g/cm³", "methods_and_checks": ["Plane-wave PAW calculations in the DFT code, on periodic amorphous cells of about 72 metal atoms, which a learned potential quenched and r²SCAN relaxed. The other methods are single points there, and the nuclei are at rest. Each value is from six to eight cells, which the methods share, so they can agree on a difference that is only the cells' scatter. Cells that began to crystallise were dropped, and r²SCAN aged the rest by keeping the lower forms that passing defects set off. Real films are sputtered or grown, and not quenched."], "members": [{"member": "In:Ga:Zn = 5:0:1, cooled at 30 K/ps", "note": "r²SCAN's standard error over 7 cells is 0.02.", "r²SCAN": 6.63}, {"member": "In:Ga:Zn = 4:1:1, cooled at 10 K/ps", "note": "r²SCAN's standard error over 7 cells is 0.04.", "r²SCAN": 6.37}, {"member": "In:Ga:Zn = 3:2:1, cooled at 10 K/ps", "note": "r²SCAN's standard error over 8 cells is 0.02.", "r²SCAN": 6.15}, {"member": "In:Ga:Zn = 2:3:1, cooled at 10 K/ps", "note": "r²SCAN's standard error over 8 cells is 0.03.", "r²SCAN": 5.81}, {"member": "In:Ga:Zn = 1:4:1, cooled at 10 K/ps", "note": "r²SCAN's standard error over 8 cells is 0.04.", "r²SCAN": 5.53}, {"member": "In:Ga:Zn = 0:5:1, cooled at 10 K/ps", "note": "r²SCAN's standard error over 8 cells is 0.02.", "r²SCAN": 5.2}]}, {"quantity": "mean In–O bond, in Å", "methods_and_checks": ["Plane-wave PAW calculations in the DFT code, on periodic amorphous cells of about 72 metal atoms, which a learned potential quenched and r²SCAN relaxed. The other methods are single points there, and the nuclei are at rest. Each value is from six to eight cells, which the methods share, so they can agree on a difference that is only the cells' scatter. Cells that began to crystallise were dropped, and r²SCAN aged the rest by keeping the lower forms that passing defects set off. Real films are sputtered or grown, and not quenched. A metal atom is bonded to each O within 2.65 Å for In, 2.4 for Ga and 2.5 for Zn."], "members": [{"member": "In:Ga:Zn = 5:0:1, cooled at 30 K/ps", "note": "r²SCAN's standard error over 7 cells is 0.002.", "r²SCAN": 2.181}, {"member": "In:Ga:Zn = 4:1:1, cooled at 10 K/ps", "note": "r²SCAN's standard error over 7 cells is 0.003.", "r²SCAN": 2.181}, {"member": "In:Ga:Zn = 3:2:1, cooled at 10 K/ps", "note": "r²SCAN's standard error over 8 cells is 0.002.", "r²SCAN": 2.184}, {"member": "In:Ga:Zn = 2:3:1, cooled at 10 K/ps", "note": "r²SCAN's standard error over 8 cells is 0.004.", "r²SCAN": 2.178}, {"member": "In:Ga:Zn = 1:4:1, cooled at 10 K/ps", "note": "r²SCAN's standard error over 8 cells is 0.006.", "r²SCAN": 2.172}]}, {"quantity": "mean Zn–O bond, in Å", "methods_and_checks": ["Plane-wave PAW calculations in the DFT code, on periodic amorphous cells of about 72 metal atoms, which a learned potential quenched and r²SCAN relaxed. The other methods are single points there, and the nuclei are at rest. Each value is from six to eight cells, which the methods share, so they can agree on a difference that is only the cells' scatter. Cells that began to crystallise were dropped, and r²SCAN aged the rest by keeping the lower forms that passing defects set off. Real films are sputtered or grown, and not quenched. A metal atom is bonded to each O within 2.65 Å for In, 2.4 for Ga and 2.5 for Zn."], "members": [{"member": "In:Ga:Zn = 5:0:1, cooled at 30 K/ps", "note": "r²SCAN's standard error over 7 cells is 0.004.", "r²SCAN": 2.024}, {"member": "In:Ga:Zn = 4:1:1, cooled at 10 K/ps", "note": "r²SCAN's standard error over 7 cells is 0.007.", "r²SCAN": 2.029}, {"member": "In:Ga:Zn = 3:2:1, cooled at 10 K/ps", "note": "r²SCAN's standard error over 8 cells is 0.006.", "r²SCAN": 2.026}, {"member": "In:Ga:Zn = 2:3:1, cooled at 10 K/ps", "note": "r²SCAN's standard error over 8 cells is 0.006.", "r²SCAN": 2.023}, {"member": "In:Ga:Zn = 1:4:1, cooled at 10 K/ps", "note": "r²SCAN's standard error over 8 cells is 0.003.", "r²SCAN": 2.022}, {"member": "In:Ga:Zn = 0:5:1, cooled at 10 K/ps", "note": "r²SCAN's standard error over 8 cells is 0.003.", "r²SCAN": 2.028}]}, {"quantity": "mean number of bonds of In", "methods_and_checks": ["Plane-wave PAW calculations in the DFT code, on periodic amorphous cells of about 72 metal atoms, which a learned potential quenched and r²SCAN relaxed. The other methods are single points there, and the nuclei are at rest. Each value is from six to eight cells, which the methods share, so they can agree on a difference that is only the cells' scatter. Cells that began to crystallise were dropped, and r²SCAN aged the rest by keeping the lower forms that passing defects set off. Real films are sputtered or grown, and not quenched. A metal atom is bonded to each O within 2.65 Å for In, 2.4 for Ga and 2.5 for Zn."], "members": [{"member": "In:Ga:Zn = 5:0:1, cooled at 30 K/ps", "note": "r²SCAN's standard error over 7 cells is 0.02.", "r²SCAN": 5.5}, {"member": "In:Ga:Zn = 4:1:1, cooled at 10 K/ps", "note": "r²SCAN's standard error over 7 cells is 0.04.", "r²SCAN": 5.53}, {"member": "In:Ga:Zn = 3:2:1, cooled at 10 K/ps", "note": "r²SCAN's standard error over 8 cells is 0.03.", "r²SCAN": 5.57}, {"member": "In:Ga:Zn = 2:3:1, cooled at 10 K/ps", "note": "r²SCAN's standard error over 8 cells is 0.06.", "r²SCAN": 5.51}, {"member": "In:Ga:Zn = 1:4:1, cooled at 10 K/ps", "note": "r²SCAN's standard error over 8 cells is 0.06.", "r²SCAN": 5.42}]}, {"quantity": "mean number of bonds of Zn", "methods_and_checks": ["Plane-wave PAW calculations in the DFT code, on periodic amorphous cells of about 72 metal atoms, which a learned potential quenched and r²SCAN relaxed. The other methods are single points there, and the nuclei are at rest. Each value is from six to eight cells, which the methods share, so they can agree on a difference that is only the cells' scatter. Cells that began to crystallise were dropped, and r²SCAN aged the rest by keeping the lower forms that passing defects set off. Real films are sputtered or grown, and not quenched. A metal atom is bonded to each O within 2.65 Å for In, 2.4 for Ga and 2.5 for Zn."], "members": [{"member": "In:Ga:Zn = 5:0:1, cooled at 30 K/ps", "note": "r²SCAN's standard error over 7 cells is 0.02.", "r²SCAN": 4.3}, {"member": "In:Ga:Zn = 4:1:1, cooled at 10 K/ps", "note": "r²SCAN's standard error over 7 cells is 0.05.", "r²SCAN": 4.32}, {"member": "In:Ga:Zn = 3:2:1, cooled at 10 K/ps", "note": "r²SCAN's standard error over 8 cells is 0.04.", "r²SCAN": 4.35}, {"member": "In:Ga:Zn = 2:3:1, cooled at 10 K/ps", "note": "r²SCAN's standard error over 8 cells is 0.06.", "r²SCAN": 4.31}, {"member": "In:Ga:Zn = 1:4:1, cooled at 10 K/ps", "note": "r²SCAN's standard error over 8 cells is 0.03.", "r²SCAN": 4.31}, {"member": "In:Ga:Zn = 0:5:1, cooled at 10 K/ps", "note": "r²SCAN's standard error over 8 cells is 0.04.", "r²SCAN": 4.33}]}, {"quantity": "mean number of bonds of O", "methods_and_checks": ["Plane-wave PAW calculations in the DFT code, on periodic amorphous cells of about 72 metal atoms, which a learned potential quenched and r²SCAN relaxed. The other methods are single points there, and the nuclei are at rest. Each value is from six to eight cells, which the methods share, so they can agree on a difference that is only the cells' scatter. Cells that began to crystallise were dropped, and r²SCAN aged the rest by keeping the lower forms that passing defects set off. Real films are sputtered or grown, and not quenched. A metal atom is bonded to each O within 2.65 Å for In, 2.4 for Ga and 2.5 for Zn."], "members": [{"member": "In:Ga:Zn = 5:0:1, cooled at 30 K/ps", "note": "r²SCAN's standard error over 7 cells is 0.01.", "r²SCAN": 3.74}, {"member": "In:Ga:Zn = 4:1:1, cooled at 10 K/ps", "note": "r²SCAN's standard error over 7 cells is 0.03.", "r²SCAN": 3.64}, {"member": "In:Ga:Zn = 3:2:1, cooled at 10 K/ps", "note": "r²SCAN's standard error over 8 cells is 0.01.", "r²SCAN": 3.51}, {"member": "In:Ga:Zn = 2:3:1, cooled at 10 K/ps", "note": "r²SCAN's standard error over 8 cells is 0.02.", "r²SCAN": 3.34}, {"member": "In:Ga:Zn = 1:4:1, cooled at 10 K/ps", "note": "r²SCAN's standard error over 8 cells is 0.02.", "r²SCAN": 3.23}, {"member": "In:Ga:Zn = 0:5:1, cooled at 10 K/ps", "note": "r²SCAN's standard error over 8 cells is 0.01.", "r²SCAN": 3.11}]}, {"quantity": "mean Ga–O bond, in Å", "methods_and_checks": ["Plane-wave PAW calculations in the DFT code, on periodic amorphous cells of about 72 metal atoms, which a learned potential quenched and r²SCAN relaxed. The other methods are single points there, and the nuclei are at rest. Each value is from six to eight cells, which the methods share, so they can agree on a difference that is only the cells' scatter. Cells that began to crystallise were dropped, and r²SCAN aged the rest by keeping the lower forms that passing defects set off. Real films are sputtered or grown, and not quenched. A metal atom is bonded to each O within 2.65 Å for In, 2.4 for Ga and 2.5 for Zn."], "members": [{"member": "In:Ga:Zn = 4:1:1, cooled at 10 K/ps", "note": "r²SCAN's standard error over 7 cells is 0.01.", "r²SCAN": 1.909}, {"member": "In:Ga:Zn = 3:2:1, cooled at 10 K/ps", "note": "r²SCAN's standard error over 8 cells is 0.002.", "r²SCAN": 1.897}, {"member": "In:Ga:Zn = 2:3:1, cooled at 10 K/ps", "note": "r²SCAN's standard error over 8 cells is 0.003.", "r²SCAN": 1.893}, {"member": "In:Ga:Zn = 1:4:1, cooled at 10 K/ps", "note": "r²SCAN's standard error over 8 cells is 0.003.", "r²SCAN": 1.898}, {"member": "In:Ga:Zn = 0:5:1, cooled at 10 K/ps", "note": "r²SCAN's standard error over 8 cells is 0.002.", "r²SCAN": 1.896}]}, {"quantity": "mean number of bonds of Ga", "methods_and_checks": ["Plane-wave PAW calculations in the DFT code, on periodic amorphous cells of about 72 metal atoms, which a learned potential quenched and r²SCAN relaxed. The other methods are single points there, and the nuclei are at rest. Each value is from six to eight cells, which the methods share, so they can agree on a difference that is only the cells' scatter. Cells that began to crystallise were dropped, and r²SCAN aged the rest by keeping the lower forms that passing defects set off. Real films are sputtered or grown, and not quenched. A metal atom is bonded to each O within 2.65 Å for In, 2.4 for Ga and 2.5 for Zn."], "members": [{"member": "In:Ga:Zn = 4:1:1, cooled at 10 K/ps", "note": "r²SCAN's standard error over 7 cells is 0.1.", "r²SCAN": 4.51}, {"member": "In:Ga:Zn = 3:2:1, cooled at 10 K/ps", "note": "r²SCAN's standard error over 8 cells is 0.02.", "r²SCAN": 4.39}, {"member": "In:Ga:Zn = 2:3:1, cooled at 10 K/ps", "note": "r²SCAN's standard error over 8 cells is 0.03.", "r²SCAN": 4.36}, {"member": "In:Ga:Zn = 1:4:1, cooled at 10 K/ps", "note": "r²SCAN's standard error over 8 cells is 0.03.", "r²SCAN": 4.43}, {"member": "In:Ga:Zn = 0:5:1, cooled at 10 K/ps", "note": "r²SCAN's standard error over 8 cells is 0.02.", "r²SCAN": 4.42}]}]}